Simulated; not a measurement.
{"fragment": "Al(N(CH3)2)(acac)", "formula": "AlC7H13NO2", "abbreviations": {"acac": "acetylacetonate, C5H7O2"}, "face": "CoAl(110)", "about": "Part of a network of reactions for the thermal atomic layer deposition of CoAl on itself. The slab was cut from the crystal at rev-vdW-DF2's lattice (a = 2.839 Å), and is 6.2 Å thick, with its lowest 50% of atoms held and Al and Co outermost. It's the face that NiAl and RhAl have lowest in rev-vdW-DF2, and its surface energy is 5% above that of CoAl's own lowest, (210), at the middle of the film's range of chemical potentials. In rev-vdW-DF2's tests of this slab with Cl, CO and an adatom, a finer k-mesh than the energies' moved an energy of adsorption by up to 0.02 eV (0.8%), a wider cell (where the site was the same) by 0.006 eV (0.3%), and more held layers by 0.04 eV (1.9%), where the percentages are of those energies' mean size. The clean slab has no moment in rev-vdW-DF2, but r²SCAN+rVV10 has a magnetic state that is 41 meV an atom lower, which isn't used.", "method": "Plane-wave PAW DFT. rev-vdW-DF2 made the structures and vibrations, from starts that learned potentials proposed, and r²SCAN+rVV10, optB88-vdW and RPBE are single points on those structures. optB88-vdW is close kin to rev-vdW-DF2, so their agreement shows little, and RPBE has no dispersion, so it binds large fragments too weakly. A star marks what is adsorbed. Each fragment is alone in its cell on a clean face, where a film that grows is crowded and rough. Energies are electronic, with no zero-point energy unless they say so. The slab is Al56Co56, with its lowest 56 atoms held, in a cell of 1.60 nm² by 25 Å, with a dipole correction. Its k-mesh is 2×2 shifted for structures and 2×2 shifted for energies, which are extrapolated from a Gaussian smearing of 0.2 eV. Each energy had a search for lower electronic states. rev-vdW-DF2's also tested for a magnet, and the other methods have spin only where it found one. Free molecules and solids were relaxed in rev-vdW-DF2 too, in cells and meshes of their own, and each method has one cutoff for them and the slab. Atoms count as bonded within 1.22 times the sum of their covalent radii plus 0.1 Å, and hollows of different stacking aren't told apart. Wavenumbers are with the slab held still, so by the reduced mass the stretch of a bond to one of its atoms is too low, by up to about half where that atom is much the lighter.", "search": "The learned potential PET-MAD relaxed 112 starts, which were made by docking it at random sites. It then tried 96 changes to the lowest. Another learned potential relaxed 144 more starts. DFT relaxed 4 of the proposed structures.", "known_errors": ["Against 9 binding energies of H, O and small molecules on Ru, Rh and Ir, derived from measurements, the mean absolute error was 0.33 eV (29% of the mean size) in rev-vdW-DF2, 0.49 (43%) in r²SCAN+rVV10, 0.33 (29%) in optB88-vdW and 0.29 (25%) in RPBE. In rev-vdW-DF2, all of them were too strong. RPBE's error is mostly that of NH₃ and two alkanes, which it binds too weakly or not at all. In rev-vdW-DF2, 7 differences between them of over 0.2 eV (0.61 on average) were 25% off, and 100% had the right sign. So rev-vdW-DF2 missed our pass mark (0.2 eV and 25%, with differences under 50% off and 85% right in sign). Trends between faces are barely tested. No measured case had a halogen, a precursor or a large ligand, or was on Mo or a compound.", "In all 26 whole reactions that were checked against tabulated enthalpies (of metal halides, carbonyls and RuO₄), all four methods put the way from the gaseous precursor to the film too far uphill, by a mean 1.6 to 1.9 eV a molecule (47% to 57% of the mean size). Their spread doesn't show this error, and how it's shared among the steps is unknown.", "A random 75 early fragments were searched again, about three times as hard and from another seed. In rev-vdW-DF2 that found a state over 0.1 eV lower (3% of a mean formation energy) in 6 of them, by at most 0.8 eV. The larger ones among them had had about 50 to 65 starts on PET-MAD, where later ones have 112."], "first_starts_that_became_something_else_on_PET-MAD": {"Al(CH3C(O)CC(CH3)O)(N(CH3)2)* + H*": 5, "AlO(CH3CCHC(CH3)O)(N(CH3)2)*": 1, "Al(acac)* + N(CH3)2*": 1}, "formation_energy_eV": {"reaction": "Al(solid) + 7 CH4(g) + 2 H2O(g) + NH3(g) → Al(N(CH3)2)(acac)* + 11 H2(g)", "rev-vdW-DF2": 2.84, "r²SCAN+rVV10": 3.53, "optB88-vdW": 2.37, "RPBE": 5.78, "range": "3.41 eV, 94% of their mean size (1.16 eV without RPBE)", "signs": "agree"}, "in_rev-vdW-DF2": {"bonded": "Al to 1 Al and 1 Co; N to 1 Al", "bonds_to_the_slab_Å": {"Al1–Co(s)": [2.3], "Al1–Al(s)": [2.82], "N20–Al(s)": [2.09]}, "own_bonds_Å": {"C2–C6": 1.49, "Al1–O7": 1.84, "C6–O7": 1.3, "C6–C8": 1.41, "C8–C10": 1.4, "C10–C11": 1.49, "Al1–O15": 1.84, "C10–O15": 1.3, "Al1–N20": 1.93, "C16–N20": 1.48, "N20–C21": 1.48}, "bader_charge_e": 0.44, "bader_charges_e": {"Al1": 2.28, "C2": 0.01, "C6": 0.73, "O7": -1.3, "C8": -0.06, "C10": 0.71, "C11": 0.01, "O15": -1.31, "C16": 0.29, "N20": -1.48, "C21": 0.3}, "work_function_eV": {"clean": 5.01, "with_it": 4.01}, "d_band_centre_of_the_bonded_atoms_when_clean_eV": -0.72, "largest_move_of_a_slab_atom_Å": 0.36, "wavenumbers_cm-1": "31 45 57 69 73 95 121 135 154 158 165 174 176 191 246 251 264 282 353 369 375 407 430 501 527 548 605 627 689 788 886 933 934 997 1007 1008 1016 1026 1078 1097 1138 1174 1210 1282 1337 1341 1356 1384 1402 1409 1411 1415 1425 1426 1432 1437 1452 1512 1519 2873 2878 2892 2898 2942 2953 2955 2981 2993 2993 3055 3056 3121", "poses_and_their_eV_above_it_on_the_structures_mesh": [["Al to 1 Al and 1 Co; N to 1 Al", 0.0], ["Al to 2 Al and 2 Co; N to 1 Co", 0.07], ["Al to 2 Al and 2 Co; N to 1 Co", 0.08], ["Al to 2 Al and 1 Co; C to 1 Al and 1 Co; O to 1 Al (×2); C to 1 Co (×2)", 0.23]], "structure_Å": "Al1 0.00 0.00 2.08; C2 -3.23 -1.66 3.91; H3 -2.76 -2.47 4.47; H4 -4.09 -1.25 4.47; H5 -3.60 -2.09 2.96; C6 -2.22 -0.62 3.57; O7 -1.09 -1.06 3.11; C8 -2.49 0.75 3.72; H9 -3.47 1.04 4.09; C10 -1.53 1.76 3.52; C11 -1.85 3.19 3.80; H12 -1.00 3.67 4.30; H13 -2.77 3.32 4.38; H14 -1.97 3.70 2.82; O15 -0.34 1.52 3.06; C16 2.65 0.45 3.05; H17 2.52 1.41 2.53; H18 2.37 0.59 4.11; H19 3.71 0.17 3.00; N20 1.81 -0.59 2.42; C21 1.96 -1.86 3.15; H22 3.01 -2.19 3.13; H23 1.35 -2.65 2.69; H24 1.65 -1.75 4.21; Al(s) 2.10 -0.76 0.36; Co(s) -0.22 0.07 -0.21"}, "run_times": ["a search for a fragment's poses with the learned potential PET-MAD (136 atoms): 1,164 s on 16 vCPUs (AMD EPYC).", "relaxations with a learned potential, and not DFT (136 atoms): 17 s on one shared H100.", "rev-vdW-DF2 relaxation of a slab, 5 runs (112 to 136 atoms): 90 to 1,176 s each on 16 vCPUs (AMD EPYC, Intel Xeon).", "rev-vdW-DF2 single point on a slab, with a search for lower electronic states, 4 runs (112 to 136 atoms): 39 to 3,131 s each on 16 vCPUs (AMD EPYC, Intel Xeon).", "r²SCAN+rVV10 single point on a slab, with a search for lower electronic states, 2 runs (112 to 136 atoms): 229 to 748 s each on 16 vCPUs (AMD EPYC, Intel Xeon).", "optB88-vdW single point on a slab, with a search for lower electronic states, 2 runs (112 to 136 atoms): 43 to 59 s each on 16 vCPUs (AMD EPYC).", "RPBE single point on a slab, with a search for lower electronic states, 2 runs (112 to 136 atoms): 37 to 86 s each on 16 vCPUs (AMD EPYC, Intel Xeon).", "rev-vdW-DF2 force constants of an adsorbate by finite differences in the DFT code, 4 runs (136 atoms): 829 to 2,804 s each on 16 vCPUs (AMD EPYC, Intel Xeon)."]}